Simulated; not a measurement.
{"formula": "Li2BeF4", "space_group": "R-3", "property": "surface energy and band edges", "of": {"face": "(1 1 -2 0)", "termination": "half a plane of F, with 2 F at 0.35 Å and Li2Be at 1.20 Å beneath it as cut"}, "method": {"name": "r²SCAN on a slab, with HSE06 for the band edges that are marked so", "program": "dft", "known_error": "In our tests on ten faces, ionisation energies were on average 0.4 eV off in HSE06 and 0.8 in r²SCAN, and up to 1.1 and 1.7 too low (MgO), and seven faces' affinities 0.3 and 0.4 eV off on average, and up to 0.9 and 1.2; the surface energy is untested."}, "notes": ["The band edges are the crystal's own, and leave out the face's states in the gap.", "The cut leaves half of one plane on each side, and a face that ends in a whole plane can have very different values.", "The cut breaks 11.8 Li–F (1.85 to 1.88 Å) bonds per nm², for the two new faces together.", "The slab is bare and stoichiometric. A learned potential (PET-OMat) chose its cut and starting positions, from which r²SCAN relaxed it, with its middle held. A reconstruction may have been missed.", "The remaining notes are on the crystal's structure and ground state.", "The gap of a halide in r²SCAN is typically 25 to 35% too narrow, by our tests."], "caution": "Some of these results are doubtful; see the notes after them.", "structure": {"cell": {"a": 13.257, "c": 8.856}, "sites": [["Li", "18f", 0.0168, 0.2078, 0.0851], ["Li", "18f", 0.0209, 0.2148, 0.4183], ["Be", "18f", 0.0157, 0.2122, 0.7504], ["F", "18f", 0.0057, 0.3237, 0.7512], ["F", "18f", 0.0762, 0.2046, 0.8963], ["F", "18f", 0.0827, 0.21, 0.6067], ["F", "18f", 0.1055, 0.2158, 0.2521]], "relaxed_in": "r²SCAN", "starting_structure": "a measured one from the Crystallography Open Database", "slab": {"atoms": 126, "thickness_A": 19.9, "surface_cell": {"a": 8.2, "b": 8.86, "gamma": 68.9}}}, "values": {"surface_energy_J_per_m2": 0.53, "ionisation_energy_eV": 9.8, "electron_affinity_eV": 1.2, "ionisation_energy_hse06_eV": 10.95, "electron_affinity_hse06_eV": 0.9, "gap_at_face_eV": 7.99, "filled_surface_states_above_valence_top_eV": 0.61, "tensile_surface_stress_averaged_over_directions_N_per_m": 0.3, "outer_atoms_move_out_from_slab_middle_A": {"F": -0.56}}, "ground_state": {"method": "r²SCAN", "program": "dft", "energy_above_hull_meV_per_atom": 0, "magnetic_order": "none"}, "notes_on_the_results": {"notes": ["Relaxing moves F atoms by up to 1.2 Å, so the values are of a face that has rearranged, and may no longer end as it was cut.", "The gap is wider than any in our tests, so the band edges may be off by more than in those."]}, "run_times": {"this_property": ["The learned potential PET-OMat, first guess at the structure, which DFT may not use (42 atoms): 12 s on 4 vCPUs (Intel Xeon).", "The learned potential PET-OMat, screening and relaxations of candidate slabs, 4 runs: from 2.7 min (at most 128 atoms, 1 face) to 12 min (at most 200 atoms, 5 faces) on 16 vCPUs (AMD EPYC), summing to 25 min.", "r²SCAN relaxation in a fixed cell, 7 runs (4 k-points, cell with vacuum): from 38 s (126 atoms, 5 steps) to 1.7 min (126 atoms, 9 steps) on 16 vCPUs (Intel Xeon), summing to 7.8 min.", "r²SCAN single point, 11 runs: from 17 s (42 atoms, 42 k-points) to 2.0 min (210 atoms, 6 k-points, cell with vacuum) on 16 vCPUs (Intel Xeon), summing to 8.0 min.", "r²SCAN single point, 2 runs (42 atoms, 36 k-points): 30 s each on 4 vCPUs (Intel Xeon).", "r²SCAN single point with band energies, 3 runs (cell with vacuum): from 96 s (126 atoms, 9 k-points, bands at 20 k-points) to 4.3 min (210 atoms, 6 k-points, bands at 17 k-points) on 16 vCPUs (Intel Xeon), summing to 7.8 min.", "r²SCAN single point with band energies (42 atoms, 3×3×3 k-mesh, bands at 1 k-point): 16 s on 4 vCPUs (Intel Xeon).", "HSE06 single point with band energies (42 atoms, 3×3×3 k-mesh, bands at 1 k-point): 37 s on 16 vCPUs (Intel Xeon).", "HSE06 single point, 3 runs (cell with vacuum): from 1.8 min (84 atoms, 4 k-points) to 2.4 min (126 atoms, 2 k-points) on 16 vCPUs (Intel Xeon), summing to 6.5 min.", "Together these used 15 vCPU-hours.", "These runs were for 4 cuts of its faces together."]}}